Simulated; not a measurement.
{"formula": "HfZr3S8", "space_group": "R-3m", "property": "lattice thermal conductivity", "of": {"temperature_K": 600}, "method": {"name": "the phonons' Boltzmann equation with three-phonon, four-phonon and isotope scattering, and wave-like tunnelling between branches, on forces from r²SCAN+rVV10", "program": "The DFT code, phono3py 4.13 and FourPhonon 1.3, with our own scripts for the force constants", "known_error": "In our tests near 300 K, some in PBEsol, crystals that were too anharmonic for this method or had imaginary modes came out at 0.3 to 4 times the measured value."}, "notes": ["Hf and Zr are ordered here on sites with like surroundings, over which a real sample may mix them at random. The conductivity is the ordered model's. Scattering by disorder is left out, so the disordered alloy's may be several times lower, above all where it mixes unlike masses.", "An element's sites are numbered in the order in which the structure lists them.", "Wavevectors q are in the reciprocal axes of the conventional cell.", "The values leave out spin–orbit coupling.", "The remaining notes are on the crystal's structure and ground state.", "The gap in r²SCAN+rVV10 is typically 20 to 30% too narrow, by our tests."], "caution": "Some of these results are doubtful; see the notes after them.", "structure": {"cell": {"a": 7.334, "c": 18.008}, "sites": [["Hf", "3a", 0, 0, 0], ["Zr", "9e", 0.5, 0, 0], ["S", "6c", 0, 0, 0.2533], ["S", "18h", 0.1653, 0.8347, 0.0798]], "relaxed_in": "r²SCAN+rVV10", "starting_structure": "a calculated one from the Alexandria database"}, "values": {"conductivity_W_per_m_K": null}, "ground_state": {"method": "r²SCAN+rVV10", "program": "dft", "energy_above_hull_meV_per_atom": 8, "magnetic_order": "none"}, "notes_on_the_results": {"notes": ["The conductivity isn't settled, since at 600 K the calculated widths of its phonons are on average 9.7% of their frequencies, and we trust this perturbation theory only up to 8%. The fitted force constants give no imaginary phonon.", "The solution itself came to 3.48 W/(m K), as a mean over directions. That and the figures below may be far off, and count as no values. In our tests, crystals that were too anharmonic mostly came out at 0.4 to 0.9 times their measured conductivities, but CuI at 4 times. The force constants were fitted to the forces in 90 randomly displaced supercells, with Born charges found by perturbation theory with r²SCAN.", "By direction, the solution came to 4.79 W/(m K) in the plane of a and b, and 0.88 along c. Across weak bonds the value is the least sure: in three layered crystals, other random supercells moved it by 11 to 24%, and the ratio of the best direction to the worst by up to 37%.", "The heat capacity is 1.73 MJ/(m³ K). In displacements as large as classical thermal motion's, the cubic forces are 24% of the harmonic ones. The strongest bonds set that figure, which says little of a loosely held atom. Over all the modes, most of which carry little heat, the phonons' widths are on average 9.7% of their frequencies. Four-phonon collisions make 16% of the scattering of those that carry the heat.", "Half of the heat is carried by phonons below 35 cm⁻¹, and nine tenths below 129, in a spectrum that reaches 350. Half is carried by free paths of over 53 nm, in modes that hold 0.52% of the heat capacity. Half is carried by phonons that are faster than 3.2 km/s, and half by those that live longer than 17 ps. These medians follow whichever modes still carry the heat, so more scattering can raise them. Those figures are of the mean over directions. In the worst one, half of the heat is carried by modes that hold 0.22% of the heat capacity, and the carriers' velocities have a median component that way of 1.7 km/s, and their lifetimes a median of 18 ps. In the best, those are 0.32%, 2.8 km/s and 17 ps.", "By frequency, 65% of the heat is carried below 40 cm⁻¹, and from there, in steps of 20 cm⁻¹, the shares are 8, 4, 7, 4, 4 and 3%, with 5% above 160. By branch, counted from the lowest at each wavevector, the first 6 carry 21, 28, 23, 1, 2 and 8%, and the other 30 together 17%.", "These are the 8 modes with the largest shares of the heat on this mesh of 729 wavevectors, each with its number of equivalent wavevectors, its frequency, speed and lifetime, and their joint share: branch 3 at q = (1/9, 0, 0), ×6, 34 cm⁻¹, 5.6 km/s, 36 ps, 7.3%; branch 3 at q = (1/9, 0, 1/3), ×6, 34 cm⁻¹, 5.4 km/s, 33 ps, 5.9%; branch 2 at q = (1/9, 0, 0), ×6, 21 cm⁻¹, 3.5 km/s, 74 ps, 5.7%; branch 3 at q = (0, 1/9, 1/3), ×6, 34 cm⁻¹, 5.4 km/s, 29 ps, 5.2%; branch 2 at q = (0, 1/9, 1/3), ×6, 22 cm⁻¹, 3.3 km/s, 64 ps, 4.3%; branch 2 at q = (1/9, 0, 1/3), ×6, 22 cm⁻¹, 3.2 km/s, 57 ps, 3.7%; branch 3 at q = (0, 1/9, 2/3), ×6, 37 cm⁻¹, 4.4 km/s, 17 ps, 1.7%; branch 1 at q = (0, 1/9, 2/3), ×6, 24 cm⁻¹, 3.0 km/s, 37 ps, 1.6%. The modes nearest Γ also stand for the longer waves that the mesh misses, so their shares, and those of the lowest frequencies, depend on the mesh. The four-phonon rates are sampled at random, so the lifetime and share of a mode that is scattered mostly that way can be far off.", "It would be 20% higher without four-phonon scattering, the same with one isotope of each element, and 2% lower by relaxation times, which treat every collision as resisting the flow. Tunnelling between modes gives 8% of it, or 0.28 W/(m K), which is left out of the shares of the heat above. Our own correction for the longest sound waves, which phono3py's mesh samples poorly, gives 12% of the conductivity. In grains of 100 nm, whose walls scatter every phonon, it is 2.25 W/(m K), or 65% as much. That includes 0.28 W/(m K) of tunnelling, which was calculated again with the walls' scattering added to the modes' widths. Of the heat in those grains, tunnelling aside, half is carried below 41 cm⁻¹ and nine tenths below 149, and the lowest three branches carry 58%. With tunnelling, the conductivity within such a grain is 3.04 W/(m K) along a, 3.04 along b and 0.68 along c. Tunnelling isn't calculated again for the mean values without four-phonon scattering and with one isotope of each element, but is held at 0.28 W/(m K).", "By the fitted force constants, the lowest optical mode at Γ is 56 cm⁻¹, moving the atoms mostly along c, with 61% of its kinetic energy on Hf, 26% on Zr and 12% on S; and the lowest mode of the waves that double the cell, at q = (0, 0, 3/2), is 18 cm⁻¹, moving the atoms mostly perpendicular to c, with 39% of its kinetic energy on Zr, 34% on S (26% on S2) and 26% on Hf. Under 40 cm⁻¹ the fit can be off by tens of cm⁻¹, and can hide a weak instability. A mode can be low because its atoms are heavy, so these shares needn't show which atom is held most loosely.", "At 600 K its phonons are strongly damped. Heat then also shifts their frequencies, which is left out, and can change the value by a third or more.", "A separate calculation of its harmonic spectrum, by frozen waves, found no imaginary mode at its own wavevectors.", "The remaining notes are on the crystal's structure and ground state.", "The crystal's relaxation began in space group C2/m with 12 atoms in the primitive cell, and ended within 0.03 Å of the higher symmetry of space group R-3m."]}, "run_times": {"this_property": ["Drawing of randomly displaced supercells: 2 s on 4 vCPUs (AMD EPYC).", "r²SCAN+rVV10 single point, 94 runs: from 6 s (36 atoms, 12 k-points) to 42 s (60 atoms, 9 k-points) on 16 vCPUs, summing to 26 min.", "r²SCAN DFPT permittivity and Born charges with their ground state (12 atoms, 72 k-points, 6×6×6 k-mesh for the density and further k-points of its own for the field's response): 76 s on 16 vCPUs (AMD EPYC).", "phono3py and FourPhonon, phonon Boltzmann transport with three-phonon scattering and randomly sampled four-phonon processes, after a fit of force constants to given forces (12 atoms, 729 three-phonon q-points): 4.0 min on 16 vCPUs (AMD EPYC).", "Together these used 8.3 vCPU-hours."]}}